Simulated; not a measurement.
{"formula": "SrFe2PN", "space_group": "Cmcm", "property": "electric field gradients and quadrupole couplings", "method": {"name": "r²SCAN", "program": "dft", "known_error": "In our tests on 74 crystals, none a known magnet or with a U, 83 quadrupole couplings lay typically 10% from the measured ones, but small ones can be far off, and in four salts with nearly degenerate d orbitals Fe's Mössbauer splittings were mostly 1.6 to 3 times too large."}, "notes": ["The gradients are for atoms at rest. Vzz is the tensor's principal value of largest size. A coupling is the size of eQVzz/h, for the isotope's tabulated quadrupole moment Q (Stone, IAEA, INDC(NDS)-0833, 2021).", "The gradients are those of the magnetic state, whose order, uneven filling of the orbitals or slight distortion can give a site a gradient or an asymmetry that the structure's symmetry forbids. Where it makes a site's atoms differ, the largest is given. An NQR line leaves out the hyperfine field of that order, which would split it.", "The remaining notes are on the crystal's structure and ground state.", "r²SCAN can give a metal moments that are too large, or that the real one lacks, and can choose the wrong order.", "r²SCAN puts the magnetic metals Cr, Fe and Co too low in energy beside many of their compounds, so this crystal's energy above the hull may be too high."], "caution": "Some of these results are doubtful; see the notes after them.", "values": {"sites": {"Sr": {"Vzz_1e21_V_per_m2": 5.47, "asymmetry": 0.59, "isotope": "87Sr", "quadrupole_coupling_size_MHz": 40.3, "highest_NQR_line_MHz": 6.53}, "Fe": {"Vzz_1e21_V_per_m2": -2.51, "asymmetry": 0.57}, "P": {"Vzz_1e21_V_per_m2": -2.52, "asymmetry": 0.79}, "N": {"Vzz_1e21_V_per_m2": -0.52, "asymmetry": 0.41, "Vzz_axis": "at 29° to its shortest bond (to Fe)", "isotope": "14N", "quadrupole_coupling_size_MHz": 0.255, "highest_NQR_line_MHz": 0.218}}}, "structure": {"cell": {"a": 3.721, "b": 10.905, "c": 7.142}, "sites": [["Sr", "4c", 0, 0.4577, 0.25], ["Fe", "8f", 0, 0.1666, 0.0522], ["P", "4c", 0, 0.7317, 0.25], ["N", "4a", 0, 0, 0]], "relaxed_in": "r²SCAN", "starting_structure": "a calculated one from the Alexandria database"}, "ground_state": {"method": "r²SCAN", "program": "dft", "energy_above_hull_meV_per_atom": 45, "magnetic_order": "antiferromagnetic"}, "notes_on_the_results": {"notes": ["By Löwdin's projections, N's p orbital along the axis of Vzz holds 1.43 electrons, and the two across it 1.41 each on average. These counts move charge from anions to cations, so they compare only between sites with like neighbours, and to about 0.03 electron. In our tests an imbalance of under 0.2 electron followed the gradient poorly.", "At Sr, Fe and P, a coarser mesh of k-points may change the gradient by up to a quarter, or by 0.04 × 10²¹ V/m² where it is small.", "The remaining notes are on the crystal's structure and ground state.", "The ground state's bands, in r²SCAN, touch or overlap only slightly, and that functional can close a real gap."]}, "run_times": {"this_property": ["r²SCAN single point with electric field gradients, 2 runs (20 atoms, spin-polarised): 31 s (300 k-points) and 60 s (672 k-points) on 16 vCPUs (AMD EPYC).", "r²SCAN single point (20 atoms, 300 k-points, spin-polarised): 37 s on 16 vCPUs (AMD EPYC).", "Together these used 34 vCPU-minutes."]}}